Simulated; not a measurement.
{"formula": "BiMnSe2I", "space_group": "C2/m", "property": "magnetic ground state among collinear orders", "method": {"name": "r²SCAN+rVV10", "program": "dft", "known_error": "On insulators without a U in our tests, it told rightly whether a magnet has a net moment or is an antiferromagnet in 124 of 135, missed measured ordered moments by 0.4 μB on average, and gave an order to 9 of 22 that really have none. Its competing phases and elements may have used one too. Put on one zero, their energies agreed within 0.13 meV per atom in nine of ten, but about one magnetic run in fifty ended in another state."}, "notes": ["The moments are spins alone, and a site's is that within a sphere whose radius is about 0.4 of its atom's shortest bond.", "A label such as Mn1 counts that element's sites, in the structure's order.", "The values with spin–orbit coupling rest on a further run, with no atom moved and the spins started along c. All the others leave it out.", "Without spin–orbit coupling, the gap in r²SCAN+rVV10 of a compound of Pb, Bi or Po can be far wider than the real one, as it is in PbTe and Bi₂Te₃.", "With spin–orbit coupling a gap in r²SCAN+rVV10 is usually too narrow, so it needn't be nearer the real one than the gap without."], "caution": "Some of these results are doubtful; see the notes after them.", "values": {"magnetic_order": "antiferromagnetic", "kind_of_order_is_decided_in_this_method": true, "net_moment_μB_per_formula_unit": 0.0, "site_moments_μB": {"Mn1": [4.37, -4.37], "Mn2": [4.41, -4.41]}, "with_spin_orbit": {"sizes_of_spin_moments_μB": {"Mn": 4.38}}, "without_it_on_the_same_k_points": {"sizes_of_spin_moments_μB": {"Mn": 4.39}}, "list_of_orders": [{"order": "the ground state's order (spins opposed in all of the Mn1–Mn1 pairs at 4.10 Å, all of the Mn2–Mn2 pairs at 4.10 Å, all of the Mn1–Mn2 pairs at 5.02 Å and half of the Mn1–Mn1 pairs at 6.98 Å)", "energy_meV_per_magnetic_atom": -24}, {"order": "spins opposed in none of the Mn1–Mn1 pairs at 4.10 Å, none of the Mn2–Mn2 pairs at 4.10 Å, all of the Mn1–Mn2 pairs at 5.02 Å and all of the Mn1–Mn1 pairs at 6.98 Å", "energy_meV_per_magnetic_atom": -23}, {"order": "spins opposed in none of the Mn1–Mn1 pairs at 4.10 Å, none of the Mn2–Mn2 pairs at 4.10 Å, all of the Mn1–Mn2 pairs at 5.02 Å and none of the Mn1–Mn1 pairs at 6.98 Å", "energy_meV_per_magnetic_atom": -21}, {"order": "parallel spins", "energy_meV_per_magnetic_atom": 0}]}, "structure": {"cell": {"a": 13.342, "b": 4.101, "c": 10.008, "beta": 91.6}, "sites": [["Bi", "4i", 0.2887, 0, 0.1916], ["Mn", "2a", 0, 0, 0], ["Mn", "2c", 0, 0, 0.5], ["Se", "4i", 0.0702, 0, 0.756], ["Se", "4i", 0.3642, 0, 0.9423], ["I", "4i", 0.363, 0, 0.5702]], "relaxed_in": "r²SCAN+rVV10", "starting_structure": "a calculated one from the Materials Project"}, "ground_state": {"method": "r²SCAN+rVV10", "program": "dft", "energy_above_hull_meV_per_atom": 4}, "notes_on_the_results": {"notes": ["By their coarse meshes of k-points, the list's energies can be several meV off.", "Spins are opposed in all of the Mn1–Mn1 pairs at 4.10 Å and in all of the Mn2–Mn2 pairs at 4.10 Å.", "This is the lowest state found from 12 collinear starts. The list's distances and energies, per Mn, are from rougher runs with fewer k-points, on the structure relaxed from parallel spins. With the two compared states relaxed and with the full k-points, this state lies 25 meV per Mn below parallel spins. The list leaves out further states, from −18.0 up.", "The ground state's band edges weren't searched for again with spin–orbit coupling, so its gap with that may be too wide."]}}